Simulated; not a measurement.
{"formula": "SrRhGa4", "space_group": "Pmma", "property": "plasma frequency and Fermi velocity", "method": {"name": "r²SCAN", "program": "The DFT code and BoltzTraP2 26.3.1", "known_error": "In our tests on 28 metals, its plasma frequencies missed the measured ones by 13% in the median and were mostly too high, most of all in the magnets Fe and FeSn, at 1.7 and 2.6 times the measured."}, "notes": ["BoltzTraP2 interpolated the bands from 1050 irreducible k-points. The sums over the Fermi surface are at 300 K, without spin–orbit coupling. The plasma frequency is Drude's, unscreened. All electrons are taken to have one mean free path λ, which isn't calculated. Correlations that make electrons heavier are left out."], "values": {"plasma_frequency_eV": 3.94, "rms_fermi_velocity_1e5_m_per_s": 6.62, "resistivity_times_mean_free_path_1e-16_ohm_m2": 22.1, "lowest_plasma_frequency_eV": 3.29, "highest_plasma_frequency_eV": 4.54, "resistivity_times_mean_free_path_along_best_axis_1e-16_ohm_m2": 17.4, "resistivity_times_mean_free_path_along_worst_axis_1e-16_ohm_m2": 28.9}, "structure": {"cell": {"a": 7.859, "b": 4.089, "c": 7.232}, "sites": [["Sr", "2e", 0.25, 0, 0.3871], ["Rh", "2e", 0.25, 0, 0.8183], ["Ga", "2a", 0, 0, 0], ["Ga", "2f", 0.25, 0.5, 0.0558], ["Ga", "4j", 0.0658, 0.5, 0.7077]], "relaxed_in": "r²SCAN", "starting_structure": "a calculated one from the Alexandria database"}, "ground_state": {"method": "r²SCAN", "program": "dft", "energy_above_hull_meV_per_atom": 41, "magnetic_order": "none"}, "notes_on_the_results": {"notes": ["The plasma frequency is 4.54 eV along b, 3.88 along a and 3.29 along c, with a root mean square of 3.94. On their own k-mesh, these sums have 0.26 states per eV and atom at the Fermi level.", "The resistivity times λ is 17.4 × 10⁻¹⁶ Ω m² along b, 23.0 along a and 28.9 along c, with a harmonic mean of 22.1."]}, "run_times": {"this_property": ["r²SCAN single point with band energies, 7 runs (12 atoms, 192 k-points): from 11 s (bands at 69 k-points) to 32 s (bands at 1,050 k-points) on 16 vCPUs (AMD EPYC), summing to 2.0 min.", "BoltzTraP2, band interpolation and Boltzmann transport, 4 runs (12 atoms, 7 bands): from 6 s (69 irreducible k-points) to 14 s (1,050 irreducible k-points) on 4 vCPUs (AMD EPYC), summing to 36 s.", "Together these used 35 vCPU-minutes."]}}